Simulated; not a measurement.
{"material": "amorphous Si₀.₈Sn₀.₂O₁.₂₂N₀.₅₂ on GaN", "family": "amorphous insulators on GaN and silicon carbide", "design": {"channel": "GaN", "host": "Si", "guest": "Sn", "share": 0.2, "nitrogen": 0.3}, "what": "one periodic stack of amorphous Si₀.₈Sn₀.₂O₁.₂₂N₀.₅₂ and GaN(0001), with two interfaces", "formula": "Ga120Sn9H18N146O60Si36", "method": "Quenched from the melt with the learned potential PET-MAD, and partly relaxed in r²SCAN with the channel's inner planes held. The barriers use this stack's line-up, HSE06 edges for the channel, and dielectric-dependent PBE0 edges for the vibrating glass. The channel is two mirrored halves, whose backs are capped with hydrogen and face each other across a gap.", "check_against_measurements": {"summary": "Barriers for holes were compared with 18 photoemission values from three groups, mostly of simple oxides on GaN. A change of insulator within one group's values was 0.63 eV off, against 1.03 eV for predicting no change, but among the metal oxides alone it was hardly better than predicting no change. Barriers for electrons failed the same check (1.6 eV off, no better than no change), and oxynitrides, the interface's own dipole and the other properties are unchecked.", "properties": {"barrier for holes": {"bar": "missed, with an error in a change of 0.63 eV, where 0.5 was allowed and predicting no change gives 1.03", "least_change_taken_as_resolved": "0.65 eV"}}, "failed": {"barrier for electrons": "an error in a change of 1.63 eV, against a bar of 0.50 and 1.60 for predicting no change"}}, "known_limit": "Against 12 measured cases on GaN and SiC, ten of this method's conduction edges were within about 0.8 eV, as often high as low. MgO's was about 3 eV too low, and that of an oxide of Al and Ti 1.5 eV too high. So a change in the barrier for electrons between insulators was no better than predicting none.", "caveats": ["By our own rule, a cell is partly crystallised if its cations' strongest Bragg peak is over half a perfect crystal's. Glassy ones have 0.15 to 0.4 of it, and some lie between.", "The hybrid's gaps of these glasses can miss those of real films by about 2 eV either way. Silica's is 9.9 eV against a measured 8.9 (Afanas'ev and Stesmans, 2000), and MgO's barriers on GaN are 2.3 eV for holes and 0.1 for electrons, against a measured 1.2 and 2.8 (Supardan and colleagues, 2019)."], "against_photoemission": "This very pair wasn't compared. In the check's SiO₂ on GaN, the barrier for holes is within 0.1 eV of the median of 2 series of measurements (whose values span 1.2 eV). Nitrogen moves the valence edge, and this design may miss by another amount.", "quench_ps": 13.8, "partly_crystallised": false, "strongest_bragg_peak_of_the_cations": 0.175, "barriers_ev": {"electrons": null, "holes": null}, "r2scan_gap_at_one_k_point_ev": 0.066, "largest_force_left_ev_angstrom": 0.087, "structure_from_learned_potential": {"lattice_angstrom": [[9.567, 5.524, 0.0], [-9.567, 5.524, 0.0], [0.0, 0.0, 47.797]], "sites_fractional": [["Ga", 0.005, 0.5088, 0.5886], ["Ga", 0.1683, 0.8359, 0.5861], ["Ga", 0.9972, 0.9986, 0.5879], ["Ga", 0.168, 0.3343, 0.5806], ["Ga", 0.3362, 0.6696, 0.5836], ["Ga", 0.3397, 0.1698, 0.5882], ["Ga", 0.5076, 0.5084, 0.5885], ["Ga", 0.6699, 0.8348, 0.5857], ["Ga", 0.5006, 0.9983, 0.5877], ["Ga", 0.6688, 0.3345, 0.5862], ["Ga", 0.8322, 0.6631, 0.5858], ["Ga", 0.8315, 0.1639, 0.5869], ["N", 0.1688, 0.6706, 0.5728], ["N", 0.3355, 0.0022, 0.574], ["N", 0.1698, 0.1662, 0.575], ["N", 0.3364, 0.4998, 0.5732], ["N", 0.5036, 0.8373, 0.5727], ["N", 0.5011, 0.3383, 0.5744], ["N", 0.6697, 0.6684, 0.5723], ["N", 0.8371, 0.0022, 0.5722], ["N", 0.6661, 0.1651, 0.5735], ["N", 0.8365, 0.4973, 0.5731], ["N", 0.0006, 0.8339, 0.574], ["N", 0.0008, 0.3372, 0.5752], ["Ga", 0.1661, 0.667, 0.5322], ["Ga", 0.3341, 0.0001, 0.5328], ["Ga", 0.167, 0.1644, 0.5325], ["Ga", 0.3358, 0.501, 0.5318], ["Ga", 0.5016, 0.8353, 0.5322], ["Ga", 0.5002, 0.3345, 0.5332], ["Ga", 0.6671, 0.6668, 0.5323], ["Ga", 0.8338, 1.0, 0.5323], ["Ga", 0.6662, 0.166, 0.5328], ["Ga", 0.8337, 0.4994, 0.5326], ["Ga", 0.9996, 0.8332, 0.5328], ["Ga", 0.998, 0.334, 0.5326], ["N", 0.0, 0.5, 0.5193], ["N", 0.1667, 0.8333, 0.5193], ["N", 0.0, 0.0, 0.5193], ["N", 0.1667, 0.3333, 0.5193], ["N", 0.3333, 0.6667, 0.5193], ["N", 0.3333, 0.1667, 0.5193], ["N", 0.5, 0.5, 0.5193], ["N", 0.6667, 0.8333, 0.5193], ["N", 0.5, 0.0, 0.5193], ["N", 0.6667, 0.3333, 0.5193], ["N", 0.8333, 0.6667, 0.5193], ["N", 0.8333, 0.1667, 0.5193], ["Ga", 0.0, 0.5, 0.4783], ["Ga", 0.1667, 0.8333, 0.4783], ["Ga", 0.0, 0.0, 0.4783], ["Ga", 0.1667, 0.3333, 0.4783], ["Ga", 0.3333, 0.6667, 0.4783], ["Ga", 0.3333, 0.1667, 0.4783], ["Ga", 0.5, 0.5, 0.4783], ["Ga", 0.6667, 0.8333, 0.4783], ["Ga", 0.5, 0.0, 0.4783], ["Ga", 0.6667, 0.3333, 0.4783], ["Ga", 0.8333, 0.6667, 0.4783], ["Ga", 0.8333, 0.1667, 0.4783], ["N", 0.1667, 0.6667, 0.4649], ["N", 0.3333, 1.0, 0.4649], ["N", 0.1667, 0.1667, 0.4649], ["N", 0.3333, 0.5, 0.4649], ["N", 0.5, 0.8333, 0.4649], ["N", 0.5, 0.3333, 0.4649], ["N", 0.6667, 0.6667, 0.4649], ["N", 0.8333, 1.0, 0.4649], ["N", 0.6667, 0.1667, 0.4649], ["N", 0.8333, 0.5, 0.4649], ["N", 0.0, 0.8333, 0.4649], ["N", 1.0, 0.3333, 0.4649], ["Ga", 0.1667, 0.6667, 0.424], ["Ga", 0.3333, 1.0, 0.424], ["Ga", 0.1667, 0.1667, 0.424], ["Ga", 0.3333, 0.5, 0.424], ["Ga", 0.5, 0.8333, 0.424], ["Ga", 0.5, 0.3333, 0.424], ["Ga", 0.6667, 0.6667, 0.424], ["Ga", 0.8333, 1.0, 0.424], ["Ga", 0.6667, 0.1667, 0.424], ["Ga", 0.8333, 0.5, 0.424], ["Ga", 0.0, 0.8333, 0.424], ["Ga", 1.0, 0.3333, 0.424], ["N", 0.0, 0.5, 0.4106], ["N", 0.1667, 0.8333, 0.4106], ["N", 0.0, 0.0, 0.4106], ["N", 0.1667, 0.3333, 0.4106], ["N", 0.3333, 0.6667, 0.4106], ["N", 0.3333, 0.1667, 0.4106], ["N", 0.5, 0.5, 0.4106], ["N", 0.6667, 0.8333, 0.4106], ["N", 0.5, 0.0, 0.4106], ["N", 0.6667, 0.3333, 0.4106], ["N", 0.8333, 0.6667, 0.4106], ["N", 0.8333, 0.1667, 0.4106], ["Ga", 0.0, 0.5, 0.3697], ["Ga", 0.1667, 0.8333, 0.3697], ["Ga", 0.0, 0.0, 0.3697], ["Ga", 0.1667, 0.3333, 0.3697], ["Ga", 0.3333, 0.6667, 0.3697], ["Ga", 0.3333, 0.1667, 0.3697], ["Ga", 0.5, 0.5, 0.3697], ["Ga", 0.6667, 0.8333, 0.3697], ["Ga", 0.5, 0.0, 0.3697], ["Ga", 0.6667, 0.3333, 0.3697], ["Ga", 0.8333, 0.6667, 0.3697], ["Ga", 0.8333, 0.1667, 0.3697], ["N", 0.1667, 0.6667, 0.3563], ["N", 0.3333, 1.0, 0.3563], ["N", 0.1667, 0.1667, 0.3563], ["N", 0.3333, 0.5, 0.3563], ["N", 0.5, 0.8333, 0.3563], ["N", 0.5, 0.3333, 0.3563], ["N", 0.6667, 0.6667, 0.3563], ["N", 0.8333, 1.0, 0.3563], ["N", 0.6667, 0.1667, 0.3563], ["N", 0.8333, 0.5, 0.3563], ["N", 0.0, 0.8333, 0.3563], ["N", 1.0, 0.3333, 0.3563], ["H", 0.3333, 1.0, 0.3349], ["H", 0.1667, 0.1667, 0.3349], ["H", 0.3333, 0.5, 0.3349], ["H", 0.5, 0.8333, 0.3349], ["H", 0.6667, 0.6667, 0.3349], ["H", 0.6667, 0.1667, 0.3349], ["H", 0.8333, 0.5, 0.3349], ["H", 0.0, 0.8333, 0.3349], ["H", 1.0, 0.3333, 0.3349], ["Ga", 0.0056, 0.5013, 0.9961], ["Ga", 0.1664, 0.8366, 0.0033], ["Ga", 0.0014, 0.0055, 0.9999], ["Ga", 0.1685, 0.3349, 0.0004], ["Ga", 0.3347, 0.6687, 0.0026], ["Ga", 0.3309, 0.1648, 0.0005], ["Ga", 0.497, 0.5001, 0.0031], ["Ga", 0.6645, 0.833, 0.9993], ["Ga", 0.4983, 0.9949, 0.9983], ["Ga", 0.6595, 0.3348, 0.9967], ["Ga", 0.8386, 0.6688, 0.0008], ["Ga", 0.8346, 0.1687, 0.9981], ["N", 0.1657, 0.6674, 0.0137], ["N", 0.3365, 0.0018, 0.0142], ["N", 0.1689, 0.1696, 0.0145], ["N", 0.331, 0.5018, 0.0153], ["N", 0.5007, 0.8337, 0.0147], ["N", 0.4997, 0.3321, 0.0145], ["N", 0.6697, 0.6676, 0.0129], ["N", 0.8297, 0.9994, 0.013], ["N", 0.6646, 0.1686, 0.0103], ["N", 0.8341, 0.4962, 0.0112], ["N", 0.998, 0.8374, 0.0144], ["N", 0.999, 0.3362, 0.0133], ["Ga", 0.1656, 0.6655, 0.0544], ["Ga", 0.3349, 0.001, 0.0545], ["Ga", 0.1672, 0.1673, 0.0545], ["Ga", 0.3322, 0.4995, 0.0552], ["Ga", 0.5005, 0.834, 0.0547], ["Ga", 0.5005, 0.3324, 0.0545], ["Ga", 0.6676, 0.6677, 0.0541], ["Ga", 0.8328, 0.0003, 0.0536], ["Ga", 0.6667, 0.1672, 0.0526], ["Ga", 0.8336, 0.4981, 0.053], ["Ga", 0.9993, 0.8345, 0.0548], ["Ga", 0.9996, 0.334, 0.0536], ["N", 0.0, 0.5, 0.0677], ["N", 0.1667, 0.8333, 0.0677], ["N", 0.0, 0.0, 0.0677], ["N", 0.1667, 0.3333, 0.0677], ["N", 0.3333, 0.6667, 0.0677], ["N", 0.3333, 0.1667, 0.0677], ["N", 0.5, 0.5, 0.0677], ["N", 0.6667, 0.8333, 0.0677], ["N", 0.5, 0.0, 0.0677], ["N", 0.6667, 0.3333, 0.0677], ["N", 0.8333, 0.6667, 0.0677], ["N", 0.8333, 0.1667, 0.0677], ["Ga", 0.0, 0.5, 0.1087], ["Ga", 0.1667, 0.8333, 0.1087], ["Ga", 0.0, 0.0, 0.1087], ["Ga", 0.1667, 0.3333, 0.1087], ["Ga", 0.3333, 0.6667, 0.1087], ["Ga", 0.3333, 0.1667, 0.1087], ["Ga", 0.5, 0.5, 0.1087], ["Ga", 0.6667, 0.8333, 0.1087], ["Ga", 0.5, 0.0, 0.1087], ["Ga", 0.6667, 0.3333, 0.1087], ["Ga", 0.8333, 0.6667, 0.1087], ["Ga", 0.8333, 0.1667, 0.1087], ["N", 0.1667, 0.6667, 0.1221], ["N", 0.3333, 1.0, 0.1221], ["N", 0.1667, 0.1667, 0.1221], ["N", 0.3333, 0.5, 0.1221], ["N", 0.5, 0.8333, 0.1221], ["N", 0.5, 0.3333, 0.1221], ["N", 0.6667, 0.6667, 0.1221], ["N", 0.8333, 1.0, 0.1221], ["N", 0.6667, 0.1667, 0.1221], ["N", 0.8333, 0.5, 0.1221], ["N", 0.0, 0.8333, 0.1221], ["N", 1.0, 0.3333, 0.1221], ["Ga", 0.1667, 0.6667, 0.163], ["Ga", 0.3333, 1.0, 0.163], ["Ga", 0.1667, 0.1667, 0.163], ["Ga", 0.3333, 0.5, 0.163], ["Ga", 0.5, 0.8333, 0.163], ["Ga", 0.5, 0.3333, 0.163], ["Ga", 0.6667, 0.6667, 0.163], ["Ga", 0.8333, 1.0, 0.163], ["Ga", 0.6667, 0.1667, 0.163], ["Ga", 0.8333, 0.5, 0.163], ["Ga", 0.0, 0.8333, 0.163], ["Ga", 1.0, 0.3333, 0.163], ["N", 0.0, 0.5, 0.1764], ["N", 0.1667, 0.8333, 0.1764], ["N", 0.0, 0.0, 0.1764], ["N", 0.1667, 0.3333, 0.1764], ["N", 0.3333, 0.6667, 0.1764], ["N", 0.3333, 0.1667, 0.1764], ["N", 0.5, 0.5, 0.1764], ["N", 0.6667, 0.8333, 0.1764], ["N", 0.5, 0.0, 0.1764], ["N", 0.6667, 0.3333, 0.1764], ["N", 0.8333, 0.6667, 0.1764], ["N", 0.8333, 0.1667, 0.1764], ["Ga", 0.0, 0.5, 0.2174], ["Ga", 0.1667, 0.8333, 0.2174], ["Ga", 0.0, 0.0, 0.2174], ["Ga", 0.1667, 0.3333, 0.2174], ["Ga", 0.3333, 0.6667, 0.2174], ["Ga", 0.3333, 0.1667, 0.2174], ["Ga", 0.5, 0.5, 0.2174], ["Ga", 0.6667, 0.8333, 0.2174], ["Ga", 0.5, 0.0, 0.2174], ["Ga", 0.6667, 0.3333, 0.2174], ["Ga", 0.8333, 0.6667, 0.2174], ["Ga", 0.8333, 0.1667, 0.2174], ["N", 0.1667, 0.6667, 0.2307], ["N", 0.3333, 1.0, 0.2307], ["N", 0.1667, 0.1667, 0.2307], ["N", 0.3333, 0.5, 0.2307], ["N", 0.5, 0.8333, 0.2307], ["N", 0.5, 0.3333, 0.2307], ["N", 0.6667, 0.6667, 0.2307], ["N", 0.8333, 1.0, 0.2307], ["N", 0.6667, 0.1667, 0.2307], ["N", 0.8333, 0.5, 0.2307], ["N", 0.0, 0.8333, 0.2307], ["N", 1.0, 0.3333, 0.2307], ["H", 0.3333, 1.0, 0.2521], ["H", 0.1667, 0.1667, 0.2521], ["H", 0.3333, 0.5, 0.2521], ["H", 0.5, 0.8333, 0.2521], ["H", 0.6667, 0.6667, 0.2521], ["H", 0.6667, 0.1667, 0.2521], ["H", 0.8333, 0.5, 0.2521], ["H", 0.0, 0.8333, 0.2521], ["H", 1.0, 0.3333, 0.2521], ["O", 0.2152, 0.8726, 0.7094], ["Si", 0.3346, 0.1294, 0.8766], ["Sn", 0.632, 0.9666, 0.69], ["O", 0.0422, 0.4205, 0.785], ["O", 0.4463, 0.2779, 0.8624], ["O", 0.2397, 0.3697, 0.7988], ["O", 0.8045, 0.9908, 0.6709], ["Si", 0.1426, 0.6498, 0.8417], ["O", 0.7437, 0.4741, 0.6729], ["N", 0.2121, 0.9761, 0.8606], ["O", 0.7374, 0.0545, 0.7708], ["O", 0.6178, 0.8088, 0.962], ["O", 0.0125, 0.1652, 0.9161], ["N", 0.9887, 0.2484, 0.8286], ["N", 0.2906, 0.7697, 0.862], ["N", 0.4967, 0.0174, 0.6304], ["Sn", 0.8682, 0.1119, 0.8027], ["Si", 0.0085, 0.1827, 0.9502], ["O", 0.4538, 0.5573, 0.8817], ["Si", 0.3231, 0.0816, 0.7693], ["O", 0.6432, 0.3033, 0.6238], ["Si", 0.3592, 0.6895, 0.7453], ["Si", 0.3251, 0.4343, 0.7705], ["O", 0.8231, 0.131, 0.6244], ["O", 0.2569, 0.513, 0.9171], ["N", 0.6161, 0.7432, 0.8509], ["O", 0.5281, 0.2085, 0.673], ["Si", 0.6587, 0.3325, 0.6908], ["O", 0.9926, 0.5976, 0.8602], ["Si", 0.4466, 0.3357, 0.9497], ["O", 0.9938, 0.2501, 0.6933], ["O", 0.0197, 0.5118, 0.6873], ["N", 0.9919, 0.7219, 0.6666], ["O", 0.1985, 0.386, 0.746], ["Si", 0.7833, 0.7164, 0.7706], ["Si", 0.5803, 0.4767, 0.7375], ["O", 0.8218, 0.6198, 0.6226], ["O", 0.358, 0.646, 0.7134], ["Si", 0.195, 0.5045, 0.9485], ["O", 0.4919, 0.8478, 0.7494], ["O", 0.7679, 0.2757, 0.6964], ["N", 0.6831, 0.8432, 0.6247], ["Si", 0.0502, 0.941, 0.8507], ["N", 0.0595, 0.5364, 0.9558], ["O", 0.4762, 0.4832, 0.8292], ["N", 0.1514, 0.3431, 0.9612], ["Si", 0.9399, 0.3584, 0.7006], ["N", 0.1494, 0.0607, 0.6867], ["N", 0.4332, 0.0539, 0.8869], ["Si", 0.6127, 0.358, 0.851], ["N", 0.9808, 0.0033, 0.6275], ["O", 0.8655, 0.1776, 0.9604], ["O", 0.4561, 0.467, 0.9664], ["N", 0.8857, 0.6259, 0.9076], ["Si", 0.5091, 0.1847, 0.6392], ["O", 0.2356, 0.1343, 0.9018], ["Si", 0.6118, 0.6937, 0.6439], ["O", 0.5965, 0.3596, 0.7195], ["O", 0.1898, 0.6294, 0.7496], ["Si", 0.1042, 0.6844, 0.646], ["O", 0.3594, 0.156, 0.6271], ["Si", 0.563, 0.5741, 0.8565], ["Sn", 0.0551, 0.7028, 0.9373], ["Si", 0.8755, 0.6335, 0.8716], ["O", 0.0163, 0.0515, 0.9632], ["O", 0.3353, 0.1608, 0.7999], ["O", 0.9598, 0.3861, 0.7345], ["Si", 0.6305, 0.8863, 0.7683], ["O", 0.161, 0.8357, 0.6263], ["O", 0.9226, 0.791, 0.8615], ["Si", 0.5638, 0.477, 0.8017], ["O", 0.3486, 0.6677, 0.6208], ["O", 0.211, 0.3246, 0.8807], ["N", 0.6923, 0.5278, 0.8633], ["N", 0.3416, 0.1691, 0.9606], ["Si", 0.4861, 0.809, 0.9474], ["O", 0.0598, 0.9415, 0.8169], ["Si", 0.1172, 0.3974, 0.8135], ["O", 0.9481, 0.7752, 0.7756], ["Sn", 0.7412, 0.5234, 0.9352], ["O", 0.2458, 0.722, 0.6638], ["O", 0.736, 0.5855, 0.7493], ["N", 0.4911, 0.9329, 0.6492], ["Sn", 0.0728, 0.9313, 0.6525], ["O", 0.5069, 0.0887, 0.8298], ["O", 0.8233, 0.9278, 0.8168], ["Si", 0.8238, 0.9954, 0.6374], ["O", 0.4848, 0.7947, 0.914], ["Si", 0.3304, 0.4377, 0.901], ["O", 0.0384, 0.5505, 0.6262], ["O", 0.5318, 0.5514, 0.6258], ["Si", 0.0839, 0.8367, 0.7968], ["N", 0.465, 0.9433, 0.9599], ["O", 0.1571, 0.8595, 0.9656], ["O", 0.5726, 0.8253, 0.7995], ["Si", 0.4935, 0.1821, 0.8049], ["O", 0.0264, 0.0598, 0.8659], ["N", 0.4769, 0.4231, 0.7685], ["Si", 0.276, 0.8906, 0.8806], ["O", 0.2166, 0.9163, 0.776], ["N", 0.6071, 0.3541, 0.8144], ["Si", 0.2231, 0.0179, 0.7133], ["Si", 0.8159, 0.6192, 0.6557], ["O", 0.7301, 0.8215, 0.7577], ["O", 0.491, 0.1208, 0.7734], ["Si", 0.4257, 0.5722, 0.6945], ["Si", 0.5652, 0.0973, 0.8623], ["O", 0.6199, 0.9898, 0.8655], ["Sn", 0.021, 0.6745, 0.7128], ["O", 0.1082, 0.7292, 0.8156], ["N", 0.3267, 0.4203, 0.6786], ["N", 0.2135, 0.8461, 0.9135], ["Sn", 0.3303, 0.997, 0.9424], ["O", 0.8719, 0.6661, 0.9624], ["O", 0.4214, 0.3803, 0.9182], ["N", 0.2778, 0.1275, 0.7393], ["O", 0.7304, 0.6962, 0.6651], ["N", 0.6906, 0.6535, 0.8011], ["Si", 0.3902, 0.7457, 0.6497], ["Si", 0.1098, 0.1653, 0.8913], ["Sn", 0.4806, 0.786, 0.8724], ["O", 0.6772, 0.2669, 0.8647], ["N", 0.1826, 0.53, 0.8348], ["O", 0.3924, 0.6038, 0.7686], ["O", 0.535, 0.5624, 0.7166], ["N", 0.4991, 0.7056, 0.6688], ["Si", 0.6738, 0.7869, 0.8179], ["Si", 0.0958, 0.4563, 0.7537], ["O", 0.3397, 0.6536, 0.962], ["Sn", 0.1743, 0.2565, 0.6944], ["N", 0.6136, 0.3516, 0.9548]]}, "structure_after_r2scan": {"lattice_angstrom": [[9.567, 5.524, 0.0], [-9.567, 5.524, 0.0], [0.0, 0.0, 47.797]], "sites_fractional": [["Ga", 0.0044, 0.5089, 0.5888], ["Ga", 0.1675, 0.8354, 0.5868], ["Ga", 0.996, 0.9977, 0.5883], ["Ga", 0.1677, 0.3342, 0.5813], ["Ga", 0.3358, 0.6698, 0.5839], ["Ga", 0.3397, 0.17, 0.5883], ["Ga", 0.5071, 0.5085, 0.5886], ["Ga", 0.6694, 0.8347, 0.5859], ["Ga", 0.5, 0.998, 0.5879], ["Ga", 0.6685, 0.3346, 0.5865], ["Ga", 0.8315, 0.663, 0.5862], ["Ga", 0.8311, 0.1635, 0.5871], ["N", 0.1682, 0.6707, 0.5729], ["N", 0.3346, 0.0016, 0.5741], ["N", 0.1692, 0.1659, 0.5751], ["N", 0.3358, 0.5001, 0.5734], ["N", 0.5032, 0.8373, 0.5726], ["N", 0.5011, 0.3388, 0.5743], ["N", 0.6695, 0.6684, 0.5724], ["N", 0.8367, 0.002, 0.5722], ["N", 0.6657, 0.1649, 0.5736], ["N", 0.8362, 0.4976, 0.5732], ["N", 0.0001, 0.8333, 0.5741], ["N", 0.0004, 0.3372, 0.5753], ["Ga", 0.166, 0.6673, 0.5324], ["Ga", 0.3339, 0.9999, 0.533], ["Ga", 0.167, 0.1645, 0.5327], ["Ga", 0.3357, 0.501, 0.532], ["Ga", 0.5016, 0.8354, 0.5322], ["Ga", 0.5002, 0.3346, 0.5333], ["Ga", 0.6672, 0.6669, 0.5324], ["Ga", 0.8337, 0.9999, 0.5324], ["Ga", 0.666, 0.1659, 0.5329], ["Ga", 0.8336, 0.4995, 0.5328], ["Ga", 0.9996, 0.8331, 0.5331], ["Ga", 0.998, 0.334, 0.5328], ["N", 0.0, 0.5, 0.5193], ["N", 0.1667, 0.8333, 0.5193], ["N", 0.0, 0.0, 0.5193], ["N", 0.1667, 0.3333, 0.5193], ["N", 0.3333, 0.6667, 0.5193], ["N", 0.3333, 0.1667, 0.5193], ["N", 0.5, 0.5, 0.5193], ["N", 0.6667, 0.8333, 0.5193], ["N", 0.5, 0.0, 0.5193], ["N", 0.6667, 0.3333, 0.5193], ["N", 0.8333, 0.6667, 0.5193], ["N", 0.8333, 0.1667, 0.5193], ["Ga", 0.0, 0.5, 0.4783], ["Ga", 0.1667, 0.8333, 0.4783], ["Ga", 0.0, 0.0, 0.4783], ["Ga", 0.1667, 0.3333, 0.4783], ["Ga", 0.3333, 0.6667, 0.4783], ["Ga", 0.3333, 0.1667, 0.4783], ["Ga", 0.5, 0.5, 0.4783], ["Ga", 0.6667, 0.8333, 0.4783], ["Ga", 0.5, 0.0, 0.4783], ["Ga", 0.6667, 0.3333, 0.4783], ["Ga", 0.8333, 0.6667, 0.4783], ["Ga", 0.8333, 0.1667, 0.4783], ["N", 0.1667, 0.6667, 0.4649], ["N", 0.3333, 1.0, 0.4649], ["N", 0.1667, 0.1667, 0.4649], ["N", 0.3333, 0.5, 0.4649], ["N", 0.5, 0.8333, 0.4649], ["N", 0.5, 0.3333, 0.4649], ["N", 0.6667, 0.6667, 0.4649], ["N", 0.8333, 1.0, 0.4649], ["N", 0.6667, 0.1667, 0.4649], ["N", 0.8333, 0.5, 0.4649], ["N", 0.0, 0.8333, 0.4649], ["N", 1.0, 0.3333, 0.4649], ["Ga", 0.1667, 0.6667, 0.424], ["Ga", 0.3333, 1.0, 0.424], ["Ga", 0.1667, 0.1667, 0.424], ["Ga", 0.3333, 0.5, 0.424], ["Ga", 0.5, 0.8333, 0.424], ["Ga", 0.5, 0.3333, 0.424], ["Ga", 0.6667, 0.6667, 0.424], ["Ga", 0.8333, 1.0, 0.424], ["Ga", 0.6667, 0.1667, 0.424], ["Ga", 0.8333, 0.5, 0.424], ["Ga", 0.0, 0.8333, 0.424], ["Ga", 1.0, 0.3333, 0.424], ["N", 0.0, 0.5, 0.4106], ["N", 0.1667, 0.8333, 0.4106], ["N", 0.0, 0.0, 0.4106], ["N", 0.1667, 0.3333, 0.4106], ["N", 0.3333, 0.6667, 0.4106], ["N", 0.3333, 0.1667, 0.4106], ["N", 0.5, 0.5, 0.4106], ["N", 0.6667, 0.8333, 0.4106], ["N", 0.5, 0.0, 0.4106], ["N", 0.6667, 0.3333, 0.4106], ["N", 0.8333, 0.6667, 0.4106], ["N", 0.8333, 0.1667, 0.4106], ["Ga", 0.0, 0.5, 0.3697], ["Ga", 0.1667, 0.8333, 0.3697], ["Ga", 0.0, 0.0, 0.3697], ["Ga", 0.1667, 0.3333, 0.3697], ["Ga", 0.3333, 0.6667, 0.3697], ["Ga", 0.3333, 0.1667, 0.3697], ["Ga", 0.5, 0.5, 0.3697], ["Ga", 0.6667, 0.8333, 0.3697], ["Ga", 0.5, 0.0, 0.3697], ["Ga", 0.6667, 0.3333, 0.3697], ["Ga", 0.8333, 0.6667, 0.3697], ["Ga", 0.8333, 0.1667, 0.3697], ["N", 0.1667, 0.6667, 0.3563], ["N", 0.3333, 1.0, 0.3563], ["N", 0.1667, 0.1667, 0.3563], ["N", 0.3333, 0.5, 0.3563], ["N", 0.5, 0.8333, 0.3563], ["N", 0.5, 0.3333, 0.3563], ["N", 0.6667, 0.6667, 0.3563], ["N", 0.8333, 1.0, 0.3563], ["N", 0.6667, 0.1667, 0.3563], ["N", 0.8333, 0.5, 0.3563], ["N", 0.0, 0.8333, 0.3563], ["N", 1.0, 0.3333, 0.3563], ["H", 0.3333, 1.0, 0.3349], ["H", 0.1667, 0.1667, 0.3349], ["H", 0.3333, 0.5, 0.3349], ["H", 0.5, 0.8333, 0.3349], ["H", 0.6667, 0.6667, 0.3349], ["H", 0.6667, 0.1667, 0.3349], ["H", 0.8333, 0.5, 0.3349], ["H", 0.0, 0.8333, 0.3349], ["H", 1.0, 0.3333, 0.3349], ["Ga", 0.0043, 0.4986, 0.9964], ["Ga", 0.1647, 0.8345, 0.0035], ["Ga", 0.9995, 0.0033, 0.0001], ["Ga", 0.167, 0.3324, 0.0004], ["Ga", 0.3328, 0.6666, 0.0026], ["Ga", 0.3299, 0.1627, 0.0005], ["Ga", 0.4957, 0.4979, 0.0029], ["Ga", 0.6631, 0.8308, 0.9993], ["Ga", 0.497, 0.9925, 0.9982], ["Ga", 0.6583, 0.3331, 0.9969], ["Ga", 0.8375, 0.6667, 0.0005], ["Ga", 0.8334, 0.1669, 0.9982], ["N", 0.1643, 0.6654, 0.0137], ["N", 0.3354, 0.9996, 0.0141], ["N", 0.1676, 0.1675, 0.0144], ["N", 0.3299, 0.5001, 0.015], ["N", 0.4991, 0.8313, 0.0146], ["N", 0.4983, 0.3304, 0.0145], ["N", 0.6687, 0.6655, 0.0126], ["N", 0.8282, 0.9977, 0.013], ["N", 0.6635, 0.1668, 0.0103], ["N", 0.8332, 0.4946, 0.0111], ["N", 0.9966, 0.8353, 0.0143], ["N", 0.9981, 0.334, 0.0133], ["Ga", 0.1656, 0.6654, 0.0544], ["Ga", 0.3348, 0.0008, 0.0545], ["Ga", 0.1671, 0.1671, 0.0545], ["Ga", 0.3321, 0.4994, 0.0551], ["Ga", 0.5003, 0.8338, 0.0547], ["Ga", 0.5002, 0.3322, 0.0545], ["Ga", 0.6675, 0.6674, 0.054], ["Ga", 0.8325, 1.0, 0.0537], ["Ga", 0.6664, 0.1671, 0.0526], ["Ga", 0.8335, 0.498, 0.053], ["Ga", 0.9989, 0.8342, 0.0547], ["Ga", 0.9994, 0.3338, 0.0536], ["N", 0.0, 0.5, 0.0677], ["N", 0.1667, 0.8333, 0.0677], ["N", 0.0, 0.0, 0.0677], ["N", 0.1667, 0.3333, 0.0677], ["N", 0.3333, 0.6667, 0.0677], ["N", 0.3333, 0.1667, 0.0677], ["N", 0.5, 0.5, 0.0677], ["N", 0.6667, 0.8333, 0.0677], ["N", 0.5, 0.0, 0.0677], ["N", 0.6667, 0.3333, 0.0677], ["N", 0.8333, 0.6667, 0.0677], ["N", 0.8333, 0.1667, 0.0677], ["Ga", 0.0, 0.5, 0.1087], ["Ga", 0.1667, 0.8333, 0.1087], ["Ga", 0.0, 0.0, 0.1087], ["Ga", 0.1667, 0.3333, 0.1087], ["Ga", 0.3333, 0.6667, 0.1087], ["Ga", 0.3333, 0.1667, 0.1087], ["Ga", 0.5, 0.5, 0.1087], ["Ga", 0.6667, 0.8333, 0.1087], ["Ga", 0.5, 0.0, 0.1087], ["Ga", 0.6667, 0.3333, 0.1087], ["Ga", 0.8333, 0.6667, 0.1087], ["Ga", 0.8333, 0.1667, 0.1087], ["N", 0.1667, 0.6667, 0.1221], ["N", 0.3333, 1.0, 0.1221], ["N", 0.1667, 0.1667, 0.1221], ["N", 0.3333, 0.5, 0.1221], ["N", 0.5, 0.8333, 0.1221], ["N", 0.5, 0.3333, 0.1221], ["N", 0.6667, 0.6667, 0.1221], ["N", 0.8333, 1.0, 0.1221], ["N", 0.6667, 0.1667, 0.1221], ["N", 0.8333, 0.5, 0.1221], ["N", 0.0, 0.8333, 0.1221], ["N", 1.0, 0.3333, 0.1221], ["Ga", 0.1667, 0.6667, 0.163], ["Ga", 0.3333, 1.0, 0.163], ["Ga", 0.1667, 0.1667, 0.163], ["Ga", 0.3333, 0.5, 0.163], ["Ga", 0.5, 0.8333, 0.163], ["Ga", 0.5, 0.3333, 0.163], ["Ga", 0.6667, 0.6667, 0.163], ["Ga", 0.8333, 1.0, 0.163], ["Ga", 0.6667, 0.1667, 0.163], ["Ga", 0.8333, 0.5, 0.163], ["Ga", 0.0, 0.8333, 0.163], ["Ga", 1.0, 0.3333, 0.163], ["N", 0.0, 0.5, 0.1764], ["N", 0.1667, 0.8333, 0.1764], ["N", 0.0, 0.0, 0.1764], ["N", 0.1667, 0.3333, 0.1764], ["N", 0.3333, 0.6667, 0.1764], ["N", 0.3333, 0.1667, 0.1764], ["N", 0.5, 0.5, 0.1764], ["N", 0.6667, 0.8333, 0.1764], ["N", 0.5, 0.0, 0.1764], ["N", 0.6667, 0.3333, 0.1764], ["N", 0.8333, 0.6667, 0.1764], ["N", 0.8333, 0.1667, 0.1764], ["Ga", 0.0, 0.5, 0.2174], ["Ga", 0.1667, 0.8333, 0.2174], ["Ga", 0.0, 0.0, 0.2174], ["Ga", 0.1667, 0.3333, 0.2174], ["Ga", 0.3333, 0.6667, 0.2174], ["Ga", 0.3333, 0.1667, 0.2174], ["Ga", 0.5, 0.5, 0.2174], ["Ga", 0.6667, 0.8333, 0.2174], ["Ga", 0.5, 0.0, 0.2174], ["Ga", 0.6667, 0.3333, 0.2174], ["Ga", 0.8333, 0.6667, 0.2174], ["Ga", 0.8333, 0.1667, 0.2174], ["N", 0.1667, 0.6667, 0.2307], ["N", 0.3333, 1.0, 0.2307], ["N", 0.1667, 0.1667, 0.2307], ["N", 0.3333, 0.5, 0.2307], ["N", 0.5, 0.8333, 0.2307], ["N", 0.5, 0.3333, 0.2307], ["N", 0.6667, 0.6667, 0.2307], ["N", 0.8333, 1.0, 0.2307], ["N", 0.6667, 0.1667, 0.2307], ["N", 0.8333, 0.5, 0.2307], ["N", 0.0, 0.8333, 0.2307], ["N", 1.0, 0.3333, 0.2307], ["H", 0.3333, 1.0, 0.2521], ["H", 0.1667, 0.1667, 0.2521], ["H", 0.3333, 0.5, 0.2521], ["H", 0.5, 0.8333, 0.2521], ["H", 0.6667, 0.6667, 0.2521], ["H", 0.6667, 0.1667, 0.2521], ["H", 0.8333, 0.5, 0.2521], ["H", 0.0, 0.8333, 0.2521], ["H", 1.0, 0.3333, 0.2521], ["O", 0.2099, 0.8724, 0.7086], ["Si", 0.3304, 0.1203, 0.8767], ["Sn", 0.6335, 0.9579, 0.6929], ["O", 0.0346, 0.4025, 0.7846], ["O", 0.4425, 0.2687, 0.8624], ["O", 0.2343, 0.359, 0.7986], ["O", 0.8025, 0.9893, 0.6713], ["Si", 0.1424, 0.6471, 0.841], ["O", 0.7395, 0.4736, 0.673], ["N", 0.2079, 0.9666, 0.8609], ["O", 0.7296, 0.0524, 0.7757], ["O", 0.6152, 0.8037, 0.9621], ["O", 0.0076, 0.1575, 0.9162], ["N", 0.9924, 0.2483, 0.8317], ["N", 0.2885, 0.7616, 0.8621], ["N", 0.4959, 0.0191, 0.6312], ["Sn", 0.8539, 0.1061, 0.8091], ["Si", 0.0051, 0.1773, 0.9503], ["O", 0.4454, 0.5463, 0.8817], ["Si", 0.3195, 0.0787, 0.7695], ["O", 0.6426, 0.3031, 0.6238], ["Si", 0.3574, 0.6878, 0.7474], ["Si", 0.3238, 0.4276, 0.7711], ["O", 0.8236, 0.1312, 0.6244], ["O", 0.2513, 0.5062, 0.917], ["N", 0.6159, 0.7338, 0.8527], ["O", 0.5256, 0.2111, 0.6733], ["Si", 0.6574, 0.3331, 0.6913], ["O", 0.9912, 0.5897, 0.8587], ["Si", 0.4448, 0.3305, 0.9498], ["O", 0.9938, 0.2523, 0.6919], ["O", 0.0158, 0.5136, 0.687], ["N", 0.9865, 0.7212, 0.6669], ["O", 0.199, 0.3817, 0.7456], ["Si", 0.78, 0.7167, 0.7714], ["Si", 0.5781, 0.4759, 0.7382], ["O", 0.8166, 0.6178, 0.6228], ["O", 0.3643, 0.6564, 0.7148], ["Si", 0.1912, 0.4989, 0.9486], ["O", 0.4862, 0.8461, 0.753], ["O", 0.7669, 0.2762, 0.696], ["N", 0.6807, 0.8435, 0.6248], ["Si", 0.0461, 0.9316, 0.8511], ["N", 0.0557, 0.5295, 0.956], ["O", 0.4735, 0.4772, 0.8295], ["N", 0.1496, 0.3374, 0.9609], ["Si", 0.9389, 0.3587, 0.7001], ["N", 0.1489, 0.0646, 0.687], ["N", 0.4297, 0.045, 0.8866], ["Si", 0.6092, 0.3483, 0.8513], ["N", 0.977, 0.0002, 0.6277], ["O", 0.8628, 0.1734, 0.9604], ["O", 0.4535, 0.4614, 0.9663], ["N", 0.8869, 0.6118, 0.9072], ["Si", 0.5085, 0.1869, 0.6397], ["O", 0.2308, 0.1263, 0.9015], ["Si", 0.607, 0.694, 0.6441], ["O", 0.5973, 0.3606, 0.72], ["O", 0.1861, 0.6218, 0.7506], ["Si", 0.0987, 0.6826, 0.6468], ["O", 0.36, 0.1583, 0.6269], ["Si", 0.5592, 0.5636, 0.8576], ["Sn", 0.0529, 0.6956, 0.9376], ["Si", 0.8741, 0.6232, 0.8717], ["O", 0.0128, 0.0458, 0.9632], ["O", 0.3311, 0.1552, 0.8001], ["O", 0.9607, 0.3842, 0.7338], ["Si", 0.6257, 0.8849, 0.7719], ["O", 0.156, 0.8343, 0.6268], ["O", 0.9192, 0.7799, 0.8612], ["Si", 0.5628, 0.4715, 0.8025], ["O", 0.3487, 0.6756, 0.6209], ["O", 0.2046, 0.3163, 0.8807], ["N", 0.6892, 0.5175, 0.8637], ["N", 0.3404, 0.1635, 0.9604], ["Si", 0.4838, 0.804, 0.9475], ["O", 0.0581, 0.9369, 0.8172], ["Si", 0.1138, 0.3886, 0.8135], ["O", 0.9451, 0.7741, 0.7755], ["Sn", 0.7403, 0.5163, 0.935], ["O", 0.2408, 0.7198, 0.6642], ["O", 0.7335, 0.5905, 0.7488], ["N", 0.4857, 0.9347, 0.6504], ["Sn", 0.0682, 0.9312, 0.6538], ["O", 0.5014, 0.0794, 0.8292], ["O", 0.8213, 0.9203, 0.8182], ["Si", 0.8214, 0.9951, 0.6378], ["O", 0.4835, 0.7895, 0.914], ["Si", 0.3235, 0.4284, 0.9014], ["O", 0.0356, 0.5509, 0.6263], ["O", 0.5275, 0.5526, 0.6257], ["Si", 0.0813, 0.8341, 0.7967], ["N", 0.464, 0.9397, 0.9597], ["O", 0.154, 0.8532, 0.9657], ["O", 0.5672, 0.8149, 0.8023], ["Si", 0.4895, 0.1761, 0.8049], ["O", 0.0204, 0.049, 0.8663], ["N", 0.4764, 0.4194, 0.769], ["Si", 0.2724, 0.8816, 0.881], ["O", 0.211, 0.9131, 0.775], ["N", 0.6041, 0.3468, 0.8145], ["Si", 0.2186, 0.0175, 0.7136], ["Si", 0.8115, 0.6187, 0.6561], ["O", 0.7252, 0.8226, 0.7593], ["O", 0.4864, 0.117, 0.773], ["Si", 0.421, 0.5738, 0.6953], ["Si", 0.5596, 0.0871, 0.8618], ["O", 0.6149, 0.9795, 0.8637], ["Sn", 0.0203, 0.6728, 0.7141], ["O", 0.1097, 0.7267, 0.8146], ["N", 0.3168, 0.4267, 0.6784], ["N", 0.2109, 0.8388, 0.9138], ["Sn", 0.3266, 0.99, 0.9429], ["O", 0.8703, 0.6609, 0.9618], ["O", 0.4153, 0.3718, 0.9181], ["N", 0.2751, 0.1276, 0.7393], ["O", 0.7253, 0.6954, 0.6651], ["N", 0.6889, 0.648, 0.8017], ["Si", 0.3867, 0.7474, 0.6504], ["Si", 0.1044, 0.157, 0.8915], ["Sn", 0.4778, 0.7765, 0.8728], ["O", 0.6736, 0.2557, 0.8641], ["N", 0.1868, 0.5319, 0.832], ["O", 0.3879, 0.5964, 0.7696], ["O", 0.5266, 0.5552, 0.7168], ["N", 0.4956, 0.7065, 0.6691], ["Si", 0.6724, 0.7785, 0.8198], ["Si", 0.0934, 0.4483, 0.754], ["O", 0.3362, 0.6501, 0.9616], ["Sn", 0.1752, 0.2607, 0.6961], ["N", 0.6109, 0.3456, 0.9548]]}, "definitions": "The barrier for holes is the channel's valence edge less the insulator's, and that for electrons is the insulator's conduction edge less the channel's. By our own rule, the glass's valence edge passes over one filled level for every 20 anions, which in oxides usually puts it 0.2 to 0.7 eV under the highest, and with nitrogen can put it further. Its conduction edge passes over up to as many empty levels that are spread over fewer than ten atoms.", "notes_on_the_results": {"why_null": "Most of this design's stacks have no gap, so charge can cross their interfaces and pin the line-up. The mean barriers are left null, as are those of each stack with no gap."}, "run_times": ["r²SCAN and HSE06 on the channel's crystal (4 atoms): 11 s on 16 vCPUs (Intel Xeon).", "melt, quench and vibrations of the glass with PET-MAD, 6 runs (123 atoms): 2,297 to 3,417 s each on 4 vCPUs (AMD EPYC).", "r²SCAN relaxation of the glass in the DFT code, 4 runs (123 atoms): 362 to 623 s each on 16 vCPUs (Intel Xeon).", "levels of the glass in the DFT code, once with HSE06 and twice with dielectric-dependent PBE0, 4 runs (123 atoms): 435 to 542 s each on 16 vCPUs (Intel Xeon).", "r²SCAN relaxation of the glass in the DFT code, with no result, 2 runs: 536 to 1,487 s each on 16 vCPUs (Intel Xeon).", "melt and quench of the insulator on the channel with PET-MAD, 10 runs (299 atoms): 1,091 to 2,646 s each on 16 vCPUs (AMD EPYC, Intel Xeon).", "r²SCAN relaxation of the stack in the DFT code, 10 runs (389 atoms): 500 to 1,036 s each on 16 vCPUs (Intel Xeon)."]}